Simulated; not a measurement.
{"series": "A film of wurtzite Al₀.₆₇Sc₀.₃₃N (0001), 8 cation planes thick, at the polar bulk's lattice, between two like electrodes, with Y in place of all the outermost cations at the top face", "what_changes": "both electrodes", "about": "These values are gathered from the members' own records, and the series may have further members that aren't given here. A pair of members is compared in the methods that have both. The methods disagree on it if two put it in opposite orders, each by more than any stated margin, and it's otherwise too close to tell if one is within that margin. Signs are counted likewise. A percentage is null where the mean size is within the margin. Agreement between methods doesn't show that they're right.", "quantities": [{"quantity": "the electron barrier at the top electrode, with the polarisation pointing towards it, with HSE06's band edges, in eV", "methods_and_checks": ["Each is a shorted, periodic stack at 0 K, relaxed in r²SCAN+rVV10 in VASP from one domain, with interfaces that the learned potential PET-MAD proposed. The other methods are single points on that structure. The electrodes are strained onto the film, by amounts and in cells that can differ between members. An alloy is one ordered arrangement. A stack with an electrode of pure Fe, Co or Ni has collinear spin, and any other has no spin, even if it's magnetic. A barrier is the distance from the Fermi level to the film's band edge, extrapolated to its outermost cations along the straight line of the electrostatic potential at its middle's atoms, whose slope is the field. In a polar (001) fluorite that line is fitted with a tail from each face, which falls to 31% a plane, so its field is the one that the middle would have without the faces' distortions. The values with HSE06's edges are r²SCAN+rVV10's, moved by HSE06's shift of the edge in the film's bulk, so for one bulk their changes are r²SCAN+rVV10's own. These ideal interfaces miss our marks against measured ones, which are rough, oxidised and full of defects. Our 52 barriers with HSE06's edges are a mean of 0.6 eV (28%) off, counting three that we couldn't calculate as wholly wrong, and their changes between electrodes 0.47 eV (94%), with 71% of signs right. In GaN the Fermi level always came out too near the valence band, by up to 1.2 eV. In our own tests, HSE06 in the whole stack differed from its edges alone by a mean of 0.15 eV, and by up to 0.7 (25%). An electrode twice as thick moved two stacks' barriers by up to 0.07 eV (3%), and Quantum ESPRESSO matched VASP's PBEsol barriers to a mean of 0.01 eV (under 1%). Faces of nearly the same energy can have very different barriers, and the search can miss a lower one. Between HfO₂, Hf₀.₅Zr₀.₅O₂ and ZrO₂ on one electrode, beyond the usual shift between those films, 30% of the barriers differed by over 0.25 eV (14% of their mean), and the worst by 2.5 eV, which can reverse the change on switching. So such a difference may come from the face that was found, and not from the film or electrode."], "members": [{"member": "Mo(110)", "note": "Its cell has 83 Å², with an electrode strained by up to 4%. The film is reconstructed at the face that the polarisation points away from, which can move a barrier by several tenths of an eV. It has doubts on spin. ", "HSE06's edges on r²SCAN+rVV10's line-up": 2.11}, {"member": "Ti-ended TiN(111)", "note": "Its cell has 28 Å², with an electrode strained by up to 6%. The film is reconstructed at the face that the polarisation points away from, which can move a barrier by several tenths of an eV. ", "HSE06's edges on r²SCAN+rVV10's line-up": 1.39}]}, {"quantity": "the electron barrier at the top electrode, with the polarisation pointing towards it, in eV", "methods_and_checks": ["Each is a shorted, periodic stack at 0 K, relaxed in r²SCAN+rVV10 in VASP from one domain, with interfaces that the learned potential PET-MAD proposed. The other methods are single points on that structure. The electrodes are strained onto the film, by amounts and in cells that can differ between members. An alloy is one ordered arrangement. A stack with an electrode of pure Fe, Co or Ni has collinear spin, and any other has no spin, even if it's magnetic. A barrier is the distance from the Fermi level to the film's band edge, extrapolated to its outermost cations along the straight line of the electrostatic potential at its middle's atoms, whose slope is the field. In a polar (001) fluorite that line is fitted with a tail from each face, which falls to 31% a plane, so its field is the one that the middle would have without the faces' distortions. These ideal interfaces miss our marks against measured ones, which are rough, oxidised and full of defects. Our 52 barriers with HSE06's edges are a mean of 0.6 eV (28%) off, counting three that we couldn't calculate as wholly wrong, and their changes between electrodes 0.47 eV (94%), with 71% of signs right. In GaN the Fermi level always came out too near the valence band, by up to 1.2 eV. In our own tests, HSE06 in the whole stack differed from its edges alone by a mean of 0.15 eV, and by up to 0.7 (25%). An electrode twice as thick moved two stacks' barriers by up to 0.07 eV (3%), and Quantum ESPRESSO matched VASP's PBEsol barriers to a mean of 0.01 eV (under 1%). Faces of nearly the same energy can have very different barriers, and the search can miss a lower one. Between HfO₂, Hf₀.₅Zr₀.₅O₂ and ZrO₂ on one electrode, beyond the usual shift between those films, 30% of the barriers differed by over 0.25 eV (14% of their mean), and the worst by 2.5 eV, which can reverse the change on switching. So such a difference may come from the face that was found, and not from the film or electrode."], "members": [{"member": "Mo(110)", "note": "Its cell has 83 Å², with an electrode strained by up to 4%. The film is reconstructed at the face that the polarisation points away from, which can move a barrier by several tenths of an eV. It has doubts on spin. ", "r²SCAN+rVV10": 1.77, "PBEsol": 1.4, "LDA": 1.33, "RPBE": 1.53, "TASK": 2.21}, {"member": "Ti-ended TiN(111)", "note": "Its cell has 28 Å², with an electrode strained by up to 6%. The film is reconstructed at the face that the polarisation points away from, which can move a barrier by several tenths of an eV. ", "r²SCAN+rVV10": 1.05, "PBEsol": 0.84, "LDA": 0.79, "RPBE": 0.94, "TASK": 1.31}], "agreement": {"margin": 0.05, "all methods": {"on_each_member's_sign": {"agree": 2, "disagree": 0}, "on_each_pair's_order": {"agree": 1, "disagree": 0}}, "PBEsol against r²SCAN+rVV10": {"on_each_member's_sign": {"agree": 2, "disagree": 0}, "on_each_pair's_order": {"agree": 1, "disagree": 0}, "mean_difference": -0.29, "mean_absolute_difference_as_percent_of_the_mean_size": 20.6, "mean_absolute_difference_in_changes_between_members_as_percent_of_their_mean_size": 22.2}, "LDA against r²SCAN+rVV10": {"on_each_member's_sign": {"agree": 2, "disagree": 0}, "on_each_pair's_order": {"agree": 1, "disagree": 0}, "mean_difference": -0.35, "mean_absolute_difference_as_percent_of_the_mean_size": 24.8, "mean_absolute_difference_in_changes_between_members_as_percent_of_their_mean_size": 25.0}, "RPBE against r²SCAN+rVV10": {"on_each_member's_sign": {"agree": 2, "disagree": 0}, "on_each_pair's_order": {"agree": 1, "disagree": 0}, "mean_difference": -0.175, "mean_absolute_difference_as_percent_of_the_mean_size": 12.4, "mean_absolute_difference_in_changes_between_members_as_percent_of_their_mean_size": 18.1}, "TASK against r²SCAN+rVV10": {"on_each_member's_sign": {"agree": 2, "disagree": 0}, "on_each_pair's_order": {"agree": 1, "disagree": 0}, "mean_difference": 0.35, "mean_absolute_difference_as_percent_of_the_mean_size": 24.8, "mean_absolute_difference_in_changes_between_members_as_percent_of_their_mean_size": 25.0}}}, {"quantity": "the electron barrier at the top electrode, with the polarisation pointing away from it, with HSE06's band edges, in eV", "methods_and_checks": ["Each is a shorted, periodic stack at 0 K, relaxed in r²SCAN+rVV10 in VASP from one domain, with interfaces that the learned potential PET-MAD proposed. The other methods are single points on that structure. The electrodes are strained onto the film, by amounts and in cells that can differ between members. An alloy is one ordered arrangement. A stack with an electrode of pure Fe, Co or Ni has collinear spin, and any other has no spin, even if it's magnetic. A barrier is the distance from the Fermi level to the film's band edge, extrapolated to its outermost cations along the straight line of the electrostatic potential at its middle's atoms, whose slope is the field. In a polar (001) fluorite that line is fitted with a tail from each face, which falls to 31% a plane, so its field is the one that the middle would have without the faces' distortions. The values with HSE06's edges are r²SCAN+rVV10's, moved by HSE06's shift of the edge in the film's bulk, so for one bulk their changes are r²SCAN+rVV10's own. These ideal interfaces miss our marks against measured ones, which are rough, oxidised and full of defects. Our 52 barriers with HSE06's edges are a mean of 0.6 eV (28%) off, counting three that we couldn't calculate as wholly wrong, and their changes between electrodes 0.47 eV (94%), with 71% of signs right. In GaN the Fermi level always came out too near the valence band, by up to 1.2 eV. In our own tests, HSE06 in the whole stack differed from its edges alone by a mean of 0.15 eV, and by up to 0.7 (25%). An electrode twice as thick moved two stacks' barriers by up to 0.07 eV (3%), and Quantum ESPRESSO matched VASP's PBEsol barriers to a mean of 0.01 eV (under 1%). Faces of nearly the same energy can have very different barriers, and the search can miss a lower one. Between HfO₂, Hf₀.₅Zr₀.₅O₂ and ZrO₂ on one electrode, beyond the usual shift between those films, 30% of the barriers differed by over 0.25 eV (14% of their mean), and the worst by 2.5 eV, which can reverse the change on switching. So such a difference may come from the face that was found, and not from the film or electrode."], "members": [{"member": "Mo(110)", "note": "Its cell has 83 Å², with an electrode strained by up to 4%. The film is reconstructed at the face that the polarisation points away from, which can move a barrier by several tenths of an eV. It has doubts on spin. ", "HSE06's edges on r²SCAN+rVV10's line-up": -0.1}, {"member": "Ti-ended TiN(111)", "note": "Its cell has 28 Å², with an electrode strained by up to 6%. The film is reconstructed at the face that the polarisation points away from, which can move a barrier by several tenths of an eV. ", "HSE06's edges on r²SCAN+rVV10's line-up": -0.41}]}, {"quantity": "the electron barrier at the top electrode, with the polarisation pointing away from it, in eV", "methods_and_checks": ["Each is a shorted, periodic stack at 0 K, relaxed in r²SCAN+rVV10 in VASP from one domain, with interfaces that the learned potential PET-MAD proposed. The other methods are single points on that structure. The electrodes are strained onto the film, by amounts and in cells that can differ between members. An alloy is one ordered arrangement. A stack with an electrode of pure Fe, Co or Ni has collinear spin, and any other has no spin, even if it's magnetic. A barrier is the distance from the Fermi level to the film's band edge, extrapolated to its outermost cations along the straight line of the electrostatic potential at its middle's atoms, whose slope is the field. In a polar (001) fluorite that line is fitted with a tail from each face, which falls to 31% a plane, so its field is the one that the middle would have without the faces' distortions. These ideal interfaces miss our marks against measured ones, which are rough, oxidised and full of defects. Our 52 barriers with HSE06's edges are a mean of 0.6 eV (28%) off, counting three that we couldn't calculate as wholly wrong, and their changes between electrodes 0.47 eV (94%), with 71% of signs right. In GaN the Fermi level always came out too near the valence band, by up to 1.2 eV. In our own tests, HSE06 in the whole stack differed from its edges alone by a mean of 0.15 eV, and by up to 0.7 (25%). An electrode twice as thick moved two stacks' barriers by up to 0.07 eV (3%), and Quantum ESPRESSO matched VASP's PBEsol barriers to a mean of 0.01 eV (under 1%). Faces of nearly the same energy can have very different barriers, and the search can miss a lower one. Between HfO₂, Hf₀.₅Zr₀.₅O₂ and ZrO₂ on one electrode, beyond the usual shift between those films, 30% of the barriers differed by over 0.25 eV (14% of their mean), and the worst by 2.5 eV, which can reverse the change on switching. So such a difference may come from the face that was found, and not from the film or electrode."], "members": [{"member": "Mo(110)", "note": "Its cell has 83 Å², with an electrode strained by up to 4%. The film is reconstructed at the face that the polarisation points away from, which can move a barrier by several tenths of an eV. It has doubts on spin. ", "r²SCAN+rVV10": -0.44, "PBEsol": -0.45, "LDA": -0.48, "RPBE": -0.4, "TASK": -0.39}, {"member": "Ti-ended TiN(111)", "note": "Its cell has 28 Å², with an electrode strained by up to 6%. The film is reconstructed at the face that the polarisation points away from, which can move a barrier by several tenths of an eV. ", "r²SCAN+rVV10": -0.75, "PBEsol": -0.71, "LDA": -0.73, "RPBE": -0.68, "TASK": -0.73}], "agreement": {"margin": 0.05, "all methods": {"on_each_member's_sign": {"agree": 2, "disagree": 0}, "on_each_pair's_order": {"agree": 1, "disagree": 0}}, "PBEsol against r²SCAN+rVV10": {"on_each_member's_sign": {"agree": 2, "disagree": 0}, "on_each_pair's_order": {"agree": 1, "disagree": 0}, "mean_difference": 0.015, "mean_absolute_difference_as_percent_of_the_mean_size": 4.2, "mean_absolute_difference_in_changes_between_members_as_percent_of_their_mean_size": 16.1}, "LDA against r²SCAN+rVV10": {"on_each_member's_sign": {"agree": 2, "disagree": 0}, "on_each_pair's_order": {"agree": 1, "disagree": 0}, "mean_difference": -0.01, "mean_absolute_difference_as_percent_of_the_mean_size": 5.0, "mean_absolute_difference_in_changes_between_members_as_percent_of_their_mean_size": 19.4}, "RPBE against r²SCAN+rVV10": {"on_each_member's_sign": {"agree": 2, "disagree": 0}, "on_each_pair's_order": {"agree": 1, "disagree": 0}, "mean_difference": 0.055, "mean_absolute_difference_as_percent_of_the_mean_size": 9.2, "mean_absolute_difference_in_changes_between_members_as_percent_of_their_mean_size": 9.7}, "TASK against r²SCAN+rVV10": {"on_each_member's_sign": {"agree": 2, "disagree": 0}, "on_each_pair's_order": {"agree": 1, "disagree": 0}, "mean_difference": 0.035, "mean_absolute_difference_as_percent_of_the_mean_size": 5.9, "mean_absolute_difference_in_changes_between_members_as_percent_of_their_mean_size": 9.7}}}, {"quantity": "the upward polarisation in the film's middle, as a share of the bulk's at the same strain, after relaxing from the upward state", "methods_and_checks": ["Each is a shorted, periodic stack at 0 K, relaxed in r²SCAN+rVV10 in VASP from one domain, with interfaces that the learned potential PET-MAD proposed. The other methods are single points on that structure. The electrodes are strained onto the film, by amounts and in cells that can differ between members. An alloy is one ordered arrangement. A stack with an electrode of pure Fe, Co or Ni has collinear spin, and any other has no spin, even if it's magnetic. The barriers' changes on switching also miss our mark. Eight are a mean of 0.7 eV (130%) from measured ones, which is worse than guessing no change. SrRuO₃'s screening length on BaTiO₃ is 2.1 and 3.4 times two measured ones. An electrode twice as thick moved two stacks' changes by 0.05 eV (14 and 10%). Faces of nearly the same energy can have very different barriers, and the search can miss a lower one. Between HfO₂, Hf₀.₅Zr₀.₅O₂ and ZrO₂ on one electrode, beyond the usual shift between those films, 30% of the barriers differed by over 0.25 eV (14% of their mean), and the worst by 2.5 eV, which can reverse the change on switching. So such a difference may come from the face that was found, and not from the film or electrode."], "members": [{"member": "Mo(110)", "note": "Its cell has 83 Å², with an electrode strained by up to 4%. The film is reconstructed at the face that the polarisation points away from, which can move a barrier by several tenths of an eV. It has doubts on spin. ", "r²SCAN+rVV10": 1.04}, {"member": "Ti-ended TiN(111)", "note": "Its cell has 28 Å², with an electrode strained by up to 6%. The film is reconstructed at the face that the polarisation points away from, which can move a barrier by several tenths of an eV. ", "r²SCAN+rVV10": 1.03}]}, {"quantity": "the downward polarisation in the film's middle, as a share of the bulk's at the same strain, after relaxing from the downward state", "methods_and_checks": ["Each is a shorted, periodic stack at 0 K, relaxed in r²SCAN+rVV10 in VASP from one domain, with interfaces that the learned potential PET-MAD proposed. The other methods are single points on that structure. The electrodes are strained onto the film, by amounts and in cells that can differ between members. An alloy is one ordered arrangement. A stack with an electrode of pure Fe, Co or Ni has collinear spin, and any other has no spin, even if it's magnetic. The barriers' changes on switching also miss our mark. Eight are a mean of 0.7 eV (130%) from measured ones, which is worse than guessing no change. SrRuO₃'s screening length on BaTiO₃ is 2.1 and 3.4 times two measured ones. An electrode twice as thick moved two stacks' changes by 0.05 eV (14 and 10%). Faces of nearly the same energy can have very different barriers, and the search can miss a lower one. Between HfO₂, Hf₀.₅Zr₀.₅O₂ and ZrO₂ on one electrode, beyond the usual shift between those films, 30% of the barriers differed by over 0.25 eV (14% of their mean), and the worst by 2.5 eV, which can reverse the change on switching. So such a difference may come from the face that was found, and not from the film or electrode."], "members": [{"member": "Mo(110)", "note": "Its cell has 83 Å², with an electrode strained by up to 4%. The film is reconstructed at the face that the polarisation points away from, which can move a barrier by several tenths of an eV. It has doubts on spin. ", "r²SCAN+rVV10": 1.08}, {"member": "Ti-ended TiN(111)", "note": "Its cell has 28 Å², with an electrode strained by up to 6%. The film is reconstructed at the face that the polarisation points away from, which can move a barrier by several tenths of an eV. ", "r²SCAN+rVV10": 1.11}]}, {"quantity": "the top electrode's electron barrier with the polarisation pointing away from it, less that with it pointing towards it, in eV", "methods_and_checks": ["Each is a shorted, periodic stack at 0 K, relaxed in r²SCAN+rVV10 in VASP from one domain, with interfaces that the learned potential PET-MAD proposed. The other methods are single points on that structure. The electrodes are strained onto the film, by amounts and in cells that can differ between members. An alloy is one ordered arrangement. A stack with an electrode of pure Fe, Co or Ni has collinear spin, and any other has no spin, even if it's magnetic. A barrier is the distance from the Fermi level to the film's band edge, extrapolated to its outermost cations along the straight line of the electrostatic potential at its middle's atoms, whose slope is the field. In a polar (001) fluorite that line is fitted with a tail from each face, which falls to 31% a plane, so its field is the one that the middle would have without the faces' distortions. A cubic electrode on a perovskite starts from one registry in both polarities, and otherwise each polarity has its own lowest interfaces. A change in their bonding can outweigh the imperfect screening, and reverse the sign. The barriers' changes on switching also miss our mark. Eight are a mean of 0.7 eV (130%) from measured ones, which is worse than guessing no change. SrRuO₃'s screening length on BaTiO₃ is 2.1 and 3.4 times two measured ones. An electrode twice as thick moved two stacks' changes by 0.05 eV (14 and 10%). Faces of nearly the same energy can have very different barriers, and the search can miss a lower one. Between HfO₂, Hf₀.₅Zr₀.₅O₂ and ZrO₂ on one electrode, beyond the usual shift between those films, 30% of the barriers differed by over 0.25 eV (14% of their mean), and the worst by 2.5 eV, which can reverse the change on switching. So such a difference may come from the face that was found, and not from the film or electrode."], "members": [{"member": "Mo(110)", "note": "Its cell has 83 Å², with an electrode strained by up to 4%. The film is reconstructed at the face that the polarisation points away from, which can move a barrier by several tenths of an eV. It has doubts on spin. ", "r²SCAN+rVV10": -2.2, "PBEsol": -1.85, "LDA": -1.8, "RPBE": -1.93, "TASK": -2.6}, {"member": "Ti-ended TiN(111)", "note": "Its cell has 28 Å², with an electrode strained by up to 6%. The film is reconstructed at the face that the polarisation points away from, which can move a barrier by several tenths of an eV. ", "r²SCAN+rVV10": -1.8, "PBEsol": -1.55, "LDA": -1.51, "RPBE": -1.62, "TASK": -2.04}], "agreement": {"margin": 0.05, "all methods": {"on_each_member's_sign": {"agree": 2, "disagree": 0}, "on_each_pair's_order": {"agree": 1, "disagree": 0}}, "PBEsol against r²SCAN+rVV10": {"on_each_member's_sign": {"agree": 2, "disagree": 0}, "on_each_pair's_order": {"agree": 1, "disagree": 0}, "mean_difference": 0.3, "mean_absolute_difference_as_percent_of_the_mean_size": 15.0, "mean_absolute_difference_in_changes_between_members_as_percent_of_their_mean_size": 25.0}, "LDA against r²SCAN+rVV10": {"on_each_member's_sign": {"agree": 2, "disagree": 0}, "on_each_pair's_order": {"agree": 1, "disagree": 0}, "mean_difference": 0.345, "mean_absolute_difference_as_percent_of_the_mean_size": 17.3, "mean_absolute_difference_in_changes_between_members_as_percent_of_their_mean_size": 27.5}, "RPBE against r²SCAN+rVV10": {"on_each_member's_sign": {"agree": 2, "disagree": 0}, "on_each_pair's_order": {"agree": 1, "disagree": 0}, "mean_difference": 0.225, "mean_absolute_difference_as_percent_of_the_mean_size": 11.3, "mean_absolute_difference_in_changes_between_members_as_percent_of_their_mean_size": 22.5}, "TASK against r²SCAN+rVV10": {"on_each_member's_sign": {"agree": 2, "disagree": 0}, "on_each_pair's_order": {"agree": 1, "disagree": 0}, "mean_difference": -0.32, "mean_absolute_difference_as_percent_of_the_mean_size": 16.0, "mean_absolute_difference_in_changes_between_members_as_percent_of_their_mean_size": 40.0}}}, {"quantity": "the top electrode's effective screening length, in Å", "methods_and_checks": ["Each is a shorted, periodic stack at 0 K, relaxed in r²SCAN+rVV10 in VASP from one domain, with interfaces that the learned potential PET-MAD proposed. The other methods are single points on that structure. The electrodes are strained onto the film, by amounts and in cells that can differ between members. An alloy is one ordered arrangement. A stack with an electrode of pure Fe, Co or Ni has collinear spin, and any other has no spin, even if it's magnetic. A barrier is the distance from the Fermi level to the film's band edge, extrapolated to its outermost cations along the straight line of the electrostatic potential at its middle's atoms, whose slope is the field. In a polar (001) fluorite that line is fitted with a tail from each face, which falls to 31% a plane, so its field is the one that the middle would have without the faces' distortions. The effective screening length is ε₀ times the barrier's change on switching, over the displacement field's. A cubic electrode on a perovskite starts from one registry in both polarities, and otherwise each polarity has its own lowest interfaces. A change in their bonding can outweigh the imperfect screening, and reverse the sign. The barriers' changes on switching also miss our mark. Eight are a mean of 0.7 eV (130%) from measured ones, which is worse than guessing no change. SrRuO₃'s screening length on BaTiO₃ is 2.1 and 3.4 times two measured ones. An electrode twice as thick moved two stacks' changes by 0.05 eV (14 and 10%). Faces of nearly the same energy can have very different barriers, and the search can miss a lower one. Between HfO₂, Hf₀.₅Zr₀.₅O₂ and ZrO₂ on one electrode, beyond the usual shift between those films, 30% of the barriers differed by over 0.25 eV (14% of their mean), and the worst by 2.5 eV, which can reverse the change on switching. So such a difference may come from the face that was found, and not from the film or electrode."], "members": [{"member": "Mo(110)", "note": "Its cell has 83 Å², with an electrode strained by up to 4%. The film is reconstructed at the face that the polarisation points away from, which can move a barrier by several tenths of an eV. It has doubts on spin. ", "r²SCAN+rVV10": -0.084}, {"member": "Ti-ended TiN(111)", "note": "Its cell has 28 Å², with an electrode strained by up to 6%. The film is reconstructed at the face that the polarisation points away from, which can move a barrier by several tenths of an eV. ", "r²SCAN+rVV10": -0.068}]}, {"quantity": "the built-in voltage, as the top's electron barrier less the bottom's at no displacement field, in V", "methods_and_checks": ["Each is a shorted, periodic stack at 0 K, relaxed in r²SCAN+rVV10 in VASP from one domain, with interfaces that the learned potential PET-MAD proposed. The other methods are single points on that structure. The electrodes are strained onto the film, by amounts and in cells that can differ between members. An alloy is one ordered arrangement. A stack with an electrode of pure Fe, Co or Ni has collinear spin, and any other has no spin, even if it's magnetic. A barrier is the distance from the Fermi level to the film's band edge, extrapolated to its outermost cations along the straight line of the electrostatic potential at its middle's atoms, whose slope is the field. In a polar (001) fluorite that line is fitted with a tail from each face, which falls to 31% a plane, so its field is the one that the middle would have without the faces' distortions. The four built-in voltages that we checked against measurements were a mean of 1.3 V (about 190%) off, and two had the wrong sign. Faces of nearly the same energy can have very different barriers, and the search can miss a lower one. Between HfO₂, Hf₀.₅Zr₀.₅O₂ and ZrO₂ on one electrode, beyond the usual shift between those films, 30% of the barriers differed by over 0.25 eV (14% of their mean), and the worst by 2.5 eV, which can reverse the change on switching. So such a difference may come from the face that was found, and not from the film or electrode."], "members": [{"member": "Mo(110)", "note": "Its cell has 83 Å², with an electrode strained by up to 4%. The film is reconstructed at the face that the polarisation points away from, which can move a barrier by several tenths of an eV. It has doubts on spin. ", "r²SCAN+rVV10": -0.59, "PBEsol": -0.54, "LDA": -0.54, "RPBE": -0.55, "TASK": -0.68}, {"member": "Ti-ended TiN(111)", "note": "Its cell has 28 Å², with an electrode strained by up to 6%. The film is reconstructed at the face that the polarisation points away from, which can move a barrier by several tenths of an eV. ", "r²SCAN+rVV10": -1.08, "PBEsol": -0.97, "LDA": -0.97, "RPBE": -0.99, "TASK": -1.21}], "agreement": {"margin": 0.05, "all methods": {"on_each_member's_sign": {"agree": 2, "disagree": 0}, "on_each_pair's_order": {"agree": 1, "disagree": 0}}, "PBEsol against r²SCAN+rVV10": {"on_each_member's_sign": {"agree": 2, "disagree": 0}, "on_each_pair's_order": {"agree": 1, "disagree": 0}, "mean_difference": 0.08, "mean_absolute_difference_as_percent_of_the_mean_size": 9.6, "mean_absolute_difference_in_changes_between_members_as_percent_of_their_mean_size": 12.2}, "LDA against r²SCAN+rVV10": {"on_each_member's_sign": {"agree": 2, "disagree": 0}, "on_each_pair's_order": {"agree": 1, "disagree": 0}, "mean_difference": 0.08, "mean_absolute_difference_as_percent_of_the_mean_size": 9.6, "mean_absolute_difference_in_changes_between_members_as_percent_of_their_mean_size": 12.2}, "RPBE against r²SCAN+rVV10": {"on_each_member's_sign": {"agree": 2, "disagree": 0}, "on_each_pair's_order": {"agree": 1, "disagree": 0}, "mean_difference": 0.065, "mean_absolute_difference_as_percent_of_the_mean_size": 7.8, "mean_absolute_difference_in_changes_between_members_as_percent_of_their_mean_size": 10.2}, "TASK against r²SCAN+rVV10": {"on_each_member's_sign": {"agree": 2, "disagree": 0}, "on_each_pair's_order": {"agree": 1, "disagree": 0}, "mean_difference": -0.11, "mean_absolute_difference_as_percent_of_the_mean_size": 13.2, "mean_absolute_difference_in_changes_between_members_as_percent_of_their_mean_size": 8.2}}}, {"quantity": "the energy polarised upwards less downwards, in J/m²", "methods_and_checks": ["Each is a shorted, periodic stack at 0 K, relaxed in r²SCAN+rVV10 in VASP from one domain, with interfaces that the learned potential PET-MAD proposed. The other methods are single points on that structure. The electrodes are strained onto the film, by amounts and in cells that can differ between members. An alloy is one ordered arrangement. A stack with an electrode of pure Fe, Co or Ni has collinear spin, and any other has no spin, even if it's magnetic. These energies have no measured values to be checked against. Faces of nearly the same energy can have very different barriers, and the search can miss a lower one. Between HfO₂, Hf₀.₅Zr₀.₅O₂ and ZrO₂ on one electrode, beyond the usual shift between those films, 30% of the barriers differed by over 0.25 eV (14% of their mean), and the worst by 2.5 eV, which can reverse the change on switching. So such a difference may come from the face that was found, and not from the film or electrode."], "members": [{"member": "Mo(110)", "note": "Its cell has 83 Å², with an electrode strained by up to 4%. The film is reconstructed at the face that the polarisation points away from, which can move a barrier by several tenths of an eV. It has doubts on spin. ", "r²SCAN+rVV10": 0.08, "PBEsol": 0.33, "LDA": 0.29, "RPBE": 0.19}, {"member": "Ti-ended TiN(111)", "note": "Its cell has 28 Å², with an electrode strained by up to 6%. The film is reconstructed at the face that the polarisation points away from, which can move a barrier by several tenths of an eV. ", "r²SCAN+rVV10": 0.44, "PBEsol": 0.44, "LDA": 0.32, "RPBE": 0.62}], "agreement": {"margin": 0.03, "all methods": {"on_each_member's_sign": {"agree": 2, "disagree": 0}, "on_each_pair's_order": {"agree": 0, "disagree": 0, "too_close_to_tell": 1}}, "PBEsol against r²SCAN+rVV10": {"on_each_member's_sign": {"agree": 2, "disagree": 0}, "on_each_pair's_order": {"agree": 1, "disagree": 0}, "mean_difference": 0.125, "mean_absolute_difference_as_percent_of_the_mean_size": 48.1, "mean_absolute_difference_in_changes_between_members_as_percent_of_their_mean_size": 69.4}, "LDA against r²SCAN+rVV10": {"on_each_member's_sign": {"agree": 2, "disagree": 0}, "on_each_pair's_order": {"agree": 0, "disagree": 0, "too_close_to_tell": 1}, "mean_difference": 0.045, "mean_absolute_difference_as_percent_of_the_mean_size": 63.5, "mean_absolute_difference_in_changes_between_members_as_percent_of_their_mean_size": 91.7}, "RPBE against r²SCAN+rVV10": {"on_each_member's_sign": {"agree": 2, "disagree": 0}, "on_each_pair's_order": {"agree": 1, "disagree": 0}, "mean_difference": 0.145, "mean_absolute_difference_as_percent_of_the_mean_size": 55.8, "mean_absolute_difference_in_changes_between_members_as_percent_of_their_mean_size": 19.4}}}]}